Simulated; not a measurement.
{"formula": "KCa4(BO3)3", "space_group": "Ama2", "property": "point defect", "of": {"defect": "N on O's site", "site": ["O", "8c", 0.0264, 0.3983, 0.2909]}, "method": {"name": "HSE06 supercell at one k-point, with the atoms held where r²SCAN left them after a search in PBEsol, and corrected for its size", "program": "VASP 6.6.1, with our DFT code for the band gap and the permittivities, and pydefect 0.10.1 for the correction"}, "notes": ["Only the nearest neighbours are listed, so longer bonds may be left out.", "The remaining notes are on the crystal's structure and ground state.", "The gap in r²SCAN is typically 20 to 30% too narrow, by our tests."], "caution": "Some of these results are doubtful; see the notes after them.", "values": {"host_band_gap_eV": 6.49, "stable_charges": [1, 0, -1], "transition_levels": [{"charges": "+1/0", "above_valence_band_eV": 0.65, "below_conduction_band_eV": 5.83}, {"charges": "0/-1", "above_valence_band_eV": 2.46, "below_conduction_band_eV": 4.02}]}, "structure": {"cell": {"a": 10.602, "b": 11.477, "c": 6.508}, "sites": [["K", "4b", 0.25, 0.0812, 0.0005], ["Ca", "4a", 0, 0, 0.469], ["Ca", "4b", 0.25, 0.3468, 0.2413], ["Ca", "8c", 0.0288, 0.2866, 0.6102], ["B", "4a", 0, 0, 0.8963], ["B", "4b", 0.25, 0.1211, 0.4438], ["B", "4b", 0.25, 0.3267, 0.8184], ["O", "4a", 0, 0, 0.1063], ["O", "4b", 0.25, 0.0342, 0.586], ["O", "4b", 0.25, 0.3523, 0.6134], ["O", "8c", 0.0264, 0.3983, 0.2909], ["O", "8c", 0.1376, 0.1657, 0.3636], ["O", "8c", 0.1379, 0.3087, 0.924]], "relaxed_in": "r²SCAN", "starting_structure": "a measured one from the Crystallography Open Database"}, "ground_state": {"method": "r²SCAN", "program": "our DFT code", "energy_above_hull_meV_per_atom": 0, "magnetic_order": "none"}, "notes_on_the_results": {"notes": ["Charges from +3 to −1 were calculated, in a supercell of 102 atoms whose images lie 10.6 Å apart. There, at one mean-value k-point, away from Γ, VASP relaxed 16 defect structures with PBEsol, and then, with r²SCAN, the best at each charge that the defect held. A relaxation stops, often at its first step in the second functional, once it is predicted to gain under 4 meV more in the first or 8 meV in the second, and that gain is counted. One that runs out of steps may have up to 50 meV left. The size correction (after Kumagai and Oba) uses a static permittivity of 9 to 25 by axis. Of three sites it is on the one that is lowest at a charge of −1, by 0.18 and 0.20 eV in PBEsol. Its other charges were started only there, and on another site its levels may differ. Of the six sites that O has, only three were calculated.", "VASP then ran HSE06 on four of the defect's structures and on the perfect cell, with the atoms held. Those are the states that were stable in r²SCAN or might become so, and the hybrid hasn't tested any other charge. The valence-band top is the perfect cell's highest level, moved by r²SCAN's step from its k-point to the true top, and the gap of 6.5 eV is HSE06's by our DFT code.", "As the Fermi level rises through the gap, the defect's charge goes from +1 to 0, then −1. (+1/0) lies 0.65 eV above the valence-band top and 5.83 eV below the conduction-band bottom. (0/−1) lies 2.46 eV above the valence-band top and 4.02 eV below the conduction-band bottom.", "Counting from the valence-band top, the study from r²SCAN's energies, in the same gap, has (+1/0) at 0.55 eV; (0/−1) at 2.53 eV.", "At a charge of −1, it has 1 B at 1.40 Å, where O had 1 B at 1.38 Å. At a charge of 0, with one unpaired electron and 74% of the atoms' spin on one N, it has 1 B at 1.42 Å, where O had 1 B at 1.38 Å. At a charge of +1, it has 1 B at 1.39 Å, where O had 1 B at 1.38 Å, and lies 0.3 Å off the site.", "At a charge of +2, HSE06 leaves a force of 1.2 eV/Å, net of any in the perfect cell, on an atom of a localised state that misses being stable by 0.00 eV, so that state might gain up to some tenths of an eV by relaxing.", "In the study in r²SCAN, the last hole at a charge of +1 is bound hardly more deeply, if at all, than one that traps itself in the perfect crystal, which gains 1.16 eV with its self-interaction avoided. So it may belong or pass to the host, and that charge may not be stable. HSE06 often makes so wide a gap too narrow, by a few tenths of an eV or, in the widest, by over 2 eV, so levels may lie further from one edge or both than is given, and one just inside the true gap may be missed."], "on_the_method": {"known_error": "Only two deep acceptors' levels were checked, which were 0.06 and 0.13 eV deeper than measured."}}, "run_times": {"this_property": ["Our DFT code, r²SCAN single point (34 atoms, 24 k-points): 20 s on 4 vCPUs (AMD EPYC).", "Our DFT code, HSE06 single point with band energies (34 atoms, 18 k-points, bands at 3 k-points): 2.5 min on 16 vCPUs (AMD EPYC).", "Our DFT code, r²SCAN single point with band energies (34 atoms, 75 k-points, bands at 4 k-points): 12 s on 16 vCPUs (AMD EPYC).", "Our DFT code, r²SCAN DFPT Γ-point phonons, permittivity and Born charges with their ground state (34 atoms, 24 k-points, further k-points of its own for the field's response): 1.7 min on 16 vCPUs (AMD EPYC).", "pydefect, finite-size charge corrections, 19 runs: 2 to 3 s each on 4 vCPUs, summing to 46 s.", "Its runs, timed or not, include those on the perfect crystal, and the semilocal search for the defect's structures."]}}